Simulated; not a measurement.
{"material": "C2/m NbSb₂(20-1) on Fm-3m Cu(110)", "family": "joints between two conductors", "design": {"substrate": "Cu", "film": "NbSb2", "fit": 1}, "method": "One abrupt interface between two stoichiometric slabs in vacuum, at 0 K, with the film strained to the substrate. Indices are on the axes of each space group's standard setting. Each crystal was relaxed beforehand in r²SCAN+rVV10 in VASP. The learned potential PET-MAD ranked its faces and endings, and with D3 chose the arrangement, and but for magnetic metals and some other magnets set the film's thinning and inner displacements and each slab's far face, which DFT holds as they are. r²SCAN+rVV10 in our DFT code (PAW, 480 eV, dipole correction) relaxed up to 6 Å on each side of the interface, and the same atoms of each slab alone, for up to three pairs of endings. The values are those of the pair with the highest work of separation less the cost of its two cuts, which is the potential's less what the bare slabs gain in DFT.", "check_against_measurements": {"summary": "The works were compared with published values for 30 pairs. The 6 pairs of solid elements, whose values rest on estimated surface energies, were 0.27 J/m² off (root mean square), but the 24 of a metal on a carbide, nitride or boride, mostly measured as liquid drops and then raised by 28% (the median by which the solid metals' calculated surface energies exceed their liquids' measured surface tensions), were 1.3 J/m² too high on average, and their differences hardly beat predicting none (1.15 against 1.26 J/m²). The work functions of 41 faces, nearly all of elements, were 0.31 eV off, and 0.11 eV too low on average. Works between other compounds, and the distance, are unchecked. About a fifth of the library was added after this comparison: most of its magnets, ordered alloys and semimetals, every crystal of over 24 atoms, and those with Pr, Nd or a noble gas.", "properties": {"work of separation": {"bar": "missed, with an error in a change of 1.18 J/m², against a bar of 0.45 and 1.44 for predicting no change", "least_change_taken_as_resolved": "1.45 J/m²"}, "contact potential": {"bar": "missed, with an error in a change of 0.41 eV, against a bar of 0.30 and 0.82 for predicting no change", "least_change_taken_as_resolved": "0.45 eV"}}}, "warnings": ["Nothing tests how far the two crystals would react in time, or whether this interface could be grown. Other faces, endings or oxygen contents can give very different values."], "caution": "Some of these results are doubtful; see the notes after them.", "substrate": {"formula": "Cu", "space_group": "Fm-3m", "lattice_lengths_A": [3.569, 3.569, 3.569], "face": "(110)", "cells_in_the_ending": 1, "outer_planes_before_relaxing": "Cu, Cu at 1.3 Å, Cu at 2.5 Å", "bare_work_function_eV": 4.54}, "film": {"formula": "NbSb2", "space_group": "C2/m", "lattice_lengths_A": [10.262, 3.658, 8.371], "face": "(20-1)", "cells_in_the_ending": 1, "outer_planes_before_relaxing": "Sb, Sb at 0.3 Å, Nb at 1.0 Å, Nb at 2.1 Å", "on_the_relaxed_bare_face": "each element's outermost atom lies at a depth of 0.0 Å for Sb and 1.0 Å for Nb", "note": "The lattice lengths are the unstrained crystal's, and the bare levels the strained film's.", "bare_work_function_eV": 4.82}, "fit": "3 cells of NbSb₂(20-1) on 9 of Cu(110), with [112] along [1-10], in 81.1 Å² and 144 atoms; the film is strained by +1.3% and −0.2% in the plane and −0.1% along its normal", "values": {"work_of_separation_J_per_m2": 2.26, "shortest_distance_across_A": 2.47, "contact_potential_eV": 0.28}, "standard_errors": {}, "definitions": {"work_of_separation_J_per_m2": "The energy to part the interface into two relaxed slabs, with the film still strained.", "shortest_distance_across_A": "The shortest distance between an atom of the substrate and one of the film.", "contact_potential_eV": "The film's work function less the substrate's, on the bare faces that join."}, "search": ["the learned potential PET-MAD, with D3's dispersion, relaxed 32 placings, and has a work of separation of 2.58 J/m² for this one", "NbSb₂ ends, before relaxing and in one cell of its face, in Sb, Sb at 0.3 Å, Nb at 1.0 Å, Nb at 2.1 Å"], "other_endings": [], "bonding": "shortest distance across 2.47 Å (Sb–Cu, the film's atom first); contacts within 1.17 times their covalent radii and 0.7 Å of both atoms' shortest: Sb–Cu 27.1 per nm² at 2.47–3.17 Å, Nb–Cu 4.9 per nm² at 2.75–2.99 Å", "structure": {"cell_A": [[-7.572, 0.0, 0.0], [-2.524, -10.708, 0.0], [0.0, 0.0, 40.32]], "symbols": "Cu Cu Cu Cu Cu Cu Cu Cu Cu Cu Cu Cu Cu Cu Cu Cu Cu Cu Cu Cu Cu Cu Cu Cu Cu Cu Cu Cu Cu Cu Cu Cu Cu Cu Cu Cu Cu Cu Cu Cu Cu Cu Cu Cu Cu Cu Cu Cu Cu Cu Cu Cu Cu Cu Cu Cu Cu Cu Cu Cu Cu Cu Cu Cu Cu Cu Cu Cu Cu Cu Cu Cu Cu Cu Cu Cu Cu Cu Cu Cu Cu Cu Cu Cu Cu Cu Cu Cu Cu Cu Sb Sb Nb Nb Sb Sb Sb Sb Nb Nb Sb Sb Sb Sb Nb Nb Sb Sb Sb Sb Nb Nb Sb Sb Sb Sb Nb Nb Sb Sb Sb Sb Nb Nb Sb Sb Sb Sb Nb Nb Sb Sb Sb Sb Nb Nb Sb Sb Sb Sb Nb Nb Sb Sb", "substrate_atoms": 90, "positions_from_the_learned_potential_A": [[-6.31, -5.36, 7.19], [-7.57, -7.14, 8.33], [-6.31, -5.35, 9.62], [-7.57, -7.14, 10.86], [-6.31, -5.35, 12.1], [-7.58, -7.14, 13.35], [-6.32, -5.36, 14.58], [-7.59, -7.15, 15.85], [-6.35, -5.41, 17.05], [-7.41, -7.18, 18.35], [-6.31, -1.79, 7.19], [-7.57, -3.57, 8.33], [-6.31, -1.78, 9.62], [-7.57, -3.57, 10.86], [-6.31, -1.78, 12.1], [-7.57, -3.57, 13.35], [-6.31, -1.79, 14.59], [-7.57, -3.55, 15.87], [-6.39, -1.78, 17.1], [-7.78, -3.51, 18.4], [-3.78, -5.36, 7.19], [-5.04, -7.14, 8.33], [-3.78, -5.35, 9.62], [-5.05, -7.14, 10.86], [-3.79, -5.35, 12.1], [-5.05, -7.14, 13.34], [-3.79, -5.35, 14.58], [-5.06, -7.17, 15.82], [-3.81, -5.37, 17.07], [-4.81, -7.28, 18.26], [-3.78, -1.79, 7.19], [-5.04, -3.57, 8.33], [-3.78, -1.78, 9.62], [-5.05, -3.57, 10.86], [-3.79, -1.78, 12.1], [-5.05, -3.57, 13.35], [-3.79, -1.78, 14.58], [-5.06, -3.58, 15.83], [-3.87, -1.77, 17.06], [-5.31, -3.7, 18.27], [-6.31, -8.93, 7.19], [-5.04, -0.0, 8.33], [-6.31, -8.92, 9.62], [-5.05, -0.0, 10.86], [-6.31, -8.92, 12.1], [-7.58, -10.71, 13.34], [-6.33, -8.93, 14.59], [-5.07, -0.0, 15.83], [-6.27, -8.97, 17.09], [-5.13, -0.07, 18.31], [-8.83, -5.36, 7.19], [-2.52, -7.14, 8.33], [-8.83, -5.35, 9.62], [-2.52, -7.14, 10.86], [-8.83, -5.35, 12.1], [-2.53, -7.14, 13.35], [-1.26, -5.34, 14.58], [-2.53, -7.12, 15.84], [-1.27, -5.28, 17.06], [-2.28, -6.99, 18.33], [-1.26, -1.79, 7.19], [-2.52, -3.57, 8.33], [-1.26, -1.78, 9.62], [-2.52, -3.57, 10.86], [-1.26, -1.78, 12.1], [-2.53, -3.57, 13.34], [-1.26, -1.78, 14.59], [-2.54, -3.54, 15.82], [-1.31, -1.74, 17.11], [-2.74, -3.49, 18.25], [-3.78, -8.93, 7.19], [-2.52, -0.0, 8.33], [-3.78, -8.92, 9.62], [-2.52, -0.0, 10.86], [-3.79, -8.92, 12.1], [-2.53, -0.0, 13.34], [-3.79, -8.93, 14.57], [-2.53, -0.01, 15.82], [-3.7, -8.94, 17.03], [-5.04, -10.7, 18.3], [-8.83, -8.93, 7.19], [-7.57, -0.0, 8.33], [-8.83, -8.92, 9.62], [-7.57, -0.0, 10.86], [-8.83, -8.92, 12.1], [-0.0, -0.01, 13.35], [-8.85, -8.92, 14.59], [-7.56, -0.0, 15.85], [-8.79, -8.9, 17.08], [-2.49, -10.57, 18.39], [-4.42, -2.36, 33.13], [-8.0, -3.35, 32.88], [-2.89, -4.63, 32.07], [-5.74, -3.92, 30.98], [-8.2, -5.21, 30.44], [-3.3, -2.63, 30.05], [-5.57, -3.97, 28.08], [-1.5, -4.97, 27.76], [-3.12, -2.68, 27.12], [-6.84, -5.54, 25.97], [-0.89, -3.26, 25.34], [-4.39, -4.25, 25.02], [-6.66, -5.59, 23.06], [-1.74, -3.04, 22.68], [-4.2, -4.3, 22.11], [-7.04, -3.55, 21.03], [-1.92, -4.96, 20.13], [-4.63, -2.18, 20.08], [-5.26, -5.93, 33.13], [-8.84, -6.92, 32.88], [-3.73, -8.2, 32.07], [-6.59, -7.49, 30.98], [-9.04, -8.78, 30.44], [-4.14, -6.2, 30.05], [-6.41, -7.54, 28.08], [-2.34, -8.54, 27.76], [-3.96, -6.25, 27.12], [-7.68, -9.11, 25.97], [-1.73, -6.83, 25.34], [-5.23, -7.82, 25.02], [-7.5, -9.17, 23.06], [-2.62, -6.6, 22.69], [-5.06, -7.87, 22.1], [-7.97, -7.18, 21.03], [-2.87, -8.54, 20.18], [-5.65, -5.79, 20.05], [-6.1, -9.5, 33.13], [-9.68, -10.49, 32.88], [-2.05, -1.06, 32.07], [-4.9, -0.35, 30.98], [-7.36, -1.64, 30.44], [-4.98, -9.77, 30.05], [-4.73, -0.4, 28.08], [-0.66, -1.4, 27.76], [-4.8, -9.82, 27.12], [-6.0, -1.97, 25.97], [-2.57, -10.4, 25.34], [-3.55, -0.69, 25.02], [-5.79, -1.99, 23.07], [-3.43, -10.18, 22.69], [-3.34, -0.72, 22.11], [-6.24, -0.01, 20.99], [-1.1, -1.4, 20.08], [-6.41, -9.34, 20.03]], "relaxed_positions_A": [[-6.31, -5.36, 7.19], [-7.57, -7.14, 8.33], [-6.31, -5.35, 9.62], [-7.57, -7.14, 10.86], [-6.31, -5.35, 12.1], [-7.58, -7.14, 13.36], [-6.33, -5.36, 14.61], [-7.59, -7.15, 15.9], [-6.35, -5.41, 17.1], [-7.45, -7.17, 18.4], [-6.31, -1.79, 7.19], [-7.57, -3.57, 8.33], [-6.31, -1.78, 9.62], [-7.57, -3.57, 10.86], [-6.31, -1.78, 12.1], [-7.57, -3.57, 13.37], [-6.32, -1.78, 14.63], [-7.58, -3.55, 15.92], [-6.4, -1.78, 17.15], [-7.77, -3.52, 18.44], [-3.78, -5.36, 7.19], [-5.04, -7.14, 8.33], [-3.78, -5.35, 9.62], [-5.05, -7.14, 10.86], [-3.79, -5.35, 12.1], [-5.05, -7.14, 13.36], [-3.79, -5.35, 14.6], [-5.06, -7.16, 15.84], [-3.81, -5.35, 17.1], [-4.89, -7.23, 18.27], [-3.78, -1.79, 7.19], [-5.04, -3.57, 8.33], [-3.78, -1.78, 9.62], [-5.05, -3.57, 10.86], [-3.79, -1.78, 12.1], [-5.05, -3.57, 13.36], [-3.8, -1.78, 14.61], [-5.07, -3.58, 15.85], [-3.87, -1.8, 17.12], [-5.3, -3.68, 18.3], [-6.31, -8.93, 7.19], [-5.04, -0.0, 8.33], [-6.31, -8.92, 9.62], [-5.05, -0.0, 10.86], [-6.31, -8.92, 12.1], [-7.58, -10.71, 13.36], [-6.33, -8.93, 14.62], [-5.07, -0.01, 15.88], [-6.28, -8.97, 17.15], [-5.13, -0.07, 18.37], [-8.83, -5.36, 7.19], [-2.52, -7.14, 8.33], [-8.83, -5.35, 9.62], [-2.52, -7.14, 10.86], [-8.83, -5.35, 12.1], [-2.53, -7.14, 13.36], [-1.26, -5.34, 14.61], [-2.53, -7.12, 15.87], [-1.27, -5.3, 17.12], [-2.34, -7.0, 18.35], [-1.26, -1.79, 7.19], [-2.52, -3.57, 8.33], [-1.26, -1.78, 9.62], [-2.52, -3.57, 10.86], [-1.26, -1.78, 12.1], [-2.53, -3.57, 13.36], [-1.26, -1.79, 14.62], [-2.54, -3.55, 15.86], [-1.31, -1.74, 17.16], [-2.72, -3.5, 18.32], [-3.78, -8.93, 7.19], [-2.52, -0.0, 8.33], [-3.78, -8.92, 9.62], [-2.52, -0.0, 10.86], [-3.79, -8.92, 12.1], [-2.53, -0.0, 13.36], [-3.8, -8.94, 14.6], [-2.54, -0.01, 15.87], [-3.73, -8.92, 17.1], [-5.06, -10.73, 18.36], [-8.83, -8.93, 7.19], [-7.57, -0.0, 8.33], [-8.83, -8.92, 9.62], [-7.57, -0.0, 10.86], [-8.83, -8.92, 12.1], [0.0, -0.0, 13.37], [-8.84, -8.92, 14.62], [-7.58, 0.01, 15.89], [-8.81, -8.91, 17.14], [-2.51, -10.57, 18.42], [-4.4, -2.36, 33.25], [-7.98, -3.35, 33.0], [-2.87, -4.63, 32.19], [-5.73, -3.91, 31.1], [-8.18, -5.2, 30.56], [-3.28, -2.63, 30.17], [-5.55, -3.97, 28.2], [-1.49, -4.96, 27.88], [-3.1, -2.68, 27.24], [-6.82, -5.53, 26.09], [-0.87, -3.26, 25.46], [-4.37, -4.25, 25.14], [-6.63, -5.58, 23.17], [-1.72, -3.03, 22.76], [-4.17, -4.3, 22.17], [-7.03, -3.57, 21.11], [-1.87, -4.95, 20.21], [-4.64, -2.19, 20.15], [-5.24, -5.93, 33.25], [-8.82, -6.92, 33.0], [-3.71, -8.2, 32.19], [-6.57, -7.48, 31.1], [-9.02, -8.77, 30.56], [-4.12, -6.2, 30.17], [-6.39, -7.54, 28.2], [-2.33, -8.53, 27.88], [-3.94, -6.25, 27.24], [-7.66, -9.1, 26.09], [-1.71, -6.83, 25.46], [-5.21, -7.82, 25.14], [-7.47, -9.16, 23.16], [-2.6, -6.6, 22.78], [-5.04, -7.87, 22.17], [-7.93, -7.16, 21.12], [-2.79, -8.53, 20.26], [-5.6, -5.78, 20.15], [-6.08, -9.5, 33.25], [-9.66, -10.48, 33.0], [-2.03, -1.06, 32.19], [-4.89, -0.35, 31.1], [-7.34, -1.63, 30.56], [-4.96, -9.77, 30.17], [-4.71, -0.4, 28.2], [-0.64, -1.39, 27.88], [-4.78, -9.82, 27.24], [-5.98, -1.97, 26.09], [-2.55, -10.4, 25.46], [-3.53, -0.68, 25.14], [-5.77, -2.0, 23.16], [-3.41, -10.18, 22.77], [-3.32, -0.72, 22.17], [-6.21, -0.02, 21.09], [-1.05, -1.38, 20.18], [-6.4, -9.32, 20.11]], "largest_force_eV_per_A": 0.018}, "notes_on_the_results": {"warnings": ["NbSb₂ has few states at its Fermi level, which its faces, strain or doping can therefore move, and it's calculated without spin–orbit coupling."]}, "run_times": ["structure search with the learned potential PET-MAD and D3 (144 atoms): 173 s on 16 vCPUs (AMD EPYC).", "r²SCAN+rVV10 relaxation of a slab in our DFT code, 3 runs (54 to 144 atoms): 59 to 408 s each on 16 vCPUs (AMD EPYC).", "r²SCAN+rVV10 single point of a slab in our DFT code, 2 runs (90 to 144 atoms): 161 to 563 s each on 60 vCPUs (AMD EPYC).", "r²SCAN+rVV10 single point of a slab in our DFT code (54 atoms): 99 s on 16 vCPUs (AMD EPYC)."]}